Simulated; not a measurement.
{"formula": "C6H11N2O4P", "space_group": "P-1", "property": "band gap under pressure", "method": {"name": "r²SCAN+rVV10, from cells of slightly less and more volume with the shape and atoms relaxed, at 0 K", "program": "dft", "known_error": "In our tests of r²SCAN on nine mostly stiff crystals without moments, the gap's dE/d ln V was on average 1.0 eV from the measured one and its dE/dP 7 meV per GPa, though a soft crystal's error per GPa can be many times that."}, "notes": ["Its molecules, chains or layers are only weakly bound to one another, so the modulus, and any slope per GPa, is rough.", "The remaining notes are on the crystal's structure and ground state.", "In a crystal of molecules, the gap in r²SCAN+rVV10 was typically 35 to 45% narrower than by G₀W₀ in our tests."], "caution": "Some of these results are doubtful; see the notes after them.", "structure": {"cell": {"a": 4.421, "b": 9.613, "c": 10.257, "alpha": 92.02, "beta": 90.14, "gamma": 101.44}, "sites": [["C", "2i", 0.0603, 0.3153, 0.0073], ["C", "2i", 0.0714, 0.1875, 0.2438], ["C", "2i", 0.1044, 0.8846, 0.8591], ["C", "2i", 0.1114, 0.821, 0.9781], ["C", "2i", 0.2352, 0.3871, 0.1101], ["C", "2i", 0.2442, 0.3245, 0.2306], ["H", "2i", 0.0388, 0.0074, 0.3509], ["H", "2i", 0.1242, 0.8611, 0.5766], ["H", "2i", 0.0569, 0.3662, 0.9149], ["H", "2i", 0.1661, 0.5166, 0.3753], ["H", "2i", 0.2322, 0.9917, 0.8456], ["H", "2i", 0.2471, 0.8766, 0.0588], ["H", "2i", 0.2604, 0.1501, 0.4251], ["H", "2i", 0.3652, 0.4943, 0.0997], ["H", "2i", 0.2976, 0.2283, 0.7239], ["H", "2i", 0.4109, 0.5229, 0.6925], ["H", "2i", 0.4762, 0.3453, 0.4066], ["P", "2i", 0.2391, 0.7457, 0.3601], ["O", "2i", -0.0199, 0.1623, 0.6842], ["O", "2i", 0.0352, 0.592, 0.374], ["O", "2i", 0.3994, 0.7999, 0.4883], ["O", "2i", 0.4776, 0.7282, 0.2517], ["N", "2i", 0.0623, 0.1176, 0.3681], ["N", "2i", 0.4045, 0.404, 0.3361]], "relaxed_in": "r²SCAN+rVV10", "starting_structure": "a measured one from the Crystallography Open Database"}, "values": {"gap_slope_with_pressure_meV_per_GPa": -384, "gap_slope_with_log_volume_eV": 3.75, "least_direct_gap_slope_with_log_volume_eV": 0.95, "hydrostatic_bulk_modulus_GPa": 9.8}, "ground_state": {"method": "r²SCAN+rVV10", "program": "dft", "energy_above_hull_meV_per_atom": 125, "band_gap_eV": 4.05, "magnetic_order": "none"}, "notes_on_the_results": {"notes": ["With 2% less and more volume (steps of 0.02 in ln V), and the shape and atoms relaxed, the pressure changes by +0.20 and −0.19 GPa, which is a bulk modulus of 9.8 GPa. Each 1% of volume changes a by 0.28%, b by 0.15% and c by 0.44%, and the angles too.", "The r²SCAN+rVV10 gap changes by −77 meV when squeezed and by +72 meV when stretched, so dE/d ln V is 3.75 eV and dE/dP is −384.2 meV per GPa.", "The least direct gap changes by −21 meV when squeezed and by +17 meV when stretched, so its dE/d ln V is 0.95 eV and its dE/dP is −97.4 meV per GPa.", "A slope of under 1 eV in the volume is within the method's error, so even its sign is unsure.", "The remaining notes are on the crystal's structure and ground state.", "The crystal's relaxation moved far from the starting structure.", "Its volume ends 8% smaller than in the measured structure from which it began. The calculation leaves out thermal and zero-point expansion.", "Another structure of this formula, in space group Pnma, made of separate C₆H₉N₂ and H₂PO₄ groups whose atoms are bonded differently, lies 7 meV per atom below the crystal."]}, "run_times": {"this_property": ["r²SCAN+rVV10 relaxation in a fixed cell, 11 runs (48 atoms, 96 k-points): from 28 s (1 step) to 2.0 min (8 steps) on 16 vCPUs (Intel Xeon), summing to 14 min.", "r²SCAN+rVV10 single point with band energies, 3 runs (48 atoms, bands at 46 k-points): from 11 s (24 k-points) to 16 s (20 k-points) on 16 vCPUs (Intel Xeon), summing to 38 s.", "Together these used 3.8 vCPU-hours."]}}